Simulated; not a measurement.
{"material": "amorphous Si₃N₄", "defect": "C in place of N", "method": "These results are calculated by density functional theory, in the hybrid HSE06 unless a key names another functional. The film is modelled by 6 periodic cells, with no surface, which were chosen from 32 for a low energy, a wide gap and few dangling bonds. First learned NEP potentials quenched them from the melt at about 20 K/ps and a chosen density, with springs against gas molecules, and the learned PET-MAD-S 1.6 annealed those. r²SCAN then aged each by keeping whichever of over 100 local disturbances lowered it, and r²SCAN+rVV10 relaxed it to zero stress. Plain r²SCAN then relaxed its atoms once more. Each site is a random N atom of a cell. The film only relaxes about the defect, and isn't melted or annealed with it, so an impurity that was there during growth may be bonded otherwise. Our plane-wave PAW DFT code relaxed each charge at fixed volume and spin, first in r²SCAN (500 eV) from distorted starts and from the neighbouring charges' structures, and then in HSE06 (450 eV) from the best of those, and at some sites also from the bond that two holes make in the cell with nothing added, at Γ. Spin–orbit coupling and zero-point motion are left out. Charged cells have Kumagai and Oba's correction, and vertical levels that of Gake et al., both in our own code, with the film's dielectric constants from perturbation theory in r²SCAN, at Γ in one to three of its cells. A carrier that is trapped away from the defect gets a point charge of its own, even in a neutral cell. Where such a neutral has one pair and no spin, the defect's point charge is shifted by the dipole of the ions' moves. With a distant carrier the correction is rough, and can be off by more than the error stated below.", "known_error": "In our tests, mostly on vacancies, H and main-group guests in oxides and nitrides, a site's thermodynamic level in HSE06 moved by 0.05 eV in VASP at the same structures (root mean square), by 0.2 in a cell four times as large, and by 0.2 with 60% more starts, which moved a mean of six sites by 0.1. Most hardly moved, and a few by 1 eV or more. Those starts moved HSE06's vertical levels by 0.4 eV, and formation energies in both HSE06 and r²SCAN by 0.2, apart from two sites in Si₃N₄. Where we compared them, HSE06's gaps of such cells lay from about 1.5 eV under measured ones (SiO₂ and AlN) to about 1 over (Nb₂O₅), so whether a level near an edge is in a real film's gap isn't settled.", "check_against_measurements": "We found no measured level of an identified defect in an amorphous nitride. In HSE06, eleven vertical levels in amorphous oxides were 0.9 eV from measured absorption, photoemission and detrapping energies (root mean square), which misses our bar of 0.6, though an absorption also has the attraction that these leave out. The error in a change was 1.2 eV, against 2.1 for predicting none. HSE06's thermodynamic levels in two silicate glasses failed against redox potentials in melts: under 80% of pairs were in order, and changes were worse than predicting none. A melt compensates each charge and these cells don't, and the errors follow the defect's charge, by about 1 eV for each unit.", "warnings": ["Some of these results are doubtful; see the notes after them."], "definitions": "A level is the Fermi level at which two relaxed charges are equal in energy, whatever barrier lies between them. A vertical level keeps the atoms of its first charge, and has no attraction between electron and hole. Each method's edges are its own highest filled and lowest empty levels of the same cell with nothing added. They can be tail states, and they and the film's own traps can lie on the miscoordinated atoms that a fast quench leaves. U is the level at which a charge gains an electron less that at which it loses one. It is given only at sites where every carrier is on or beside the defect, so its mean needn't be the difference of the mean levels. A carrier counts as spread if under about half of it lies in a sphere of 15 atoms' volume. So small a cell can't hold a shallow, hydrogen-like state. A state with no unpaired electron is spin-restricted. Each method has its own state of each charge, which is the lowest that it found before any correction, except that one with a spread carrier has to be 0.7 eV lower to count, and one with a carrier trapped elsewhere 0.5 eV. Charges that weren't tried can be lower, as the film itself can trap further carriers. A bond is any contact within 0.45 Å of the covalent radii's sum that no third atom bridges at over 80°. But two cations, or two anions, that have two N or O neighbours in common count as bonded only if they share a filled orbital near the gap. Formation energies have the Fermi level at the method's own valence edge, and exchange atoms with graphite and N₂ molecules. They leave out what the glass itself gained, where undoing the defect shows a gain.", "charges_tried": ["+2", "+1", "0", "−1"], "sites": 6, "levels": [{"charges": "+2/+1", "above_valence_edge_in_hse06_ev": {"mean": 0.1, "standard_deviation": 0.55, "sites": 6}, "below_conduction_edge_in_hse06_ev": {"mean": 4.11, "standard_deviation": 0.56, "sites": 6}, "above_valence_edge_by_site_in_hse06_ev": [0.41, -0.38, 0.11, 0.95, 0.1, -0.59], "above_valence_edge_where_all_carriers_are_on_or_beside_the_defect_in_hse06_ev": {"mean": 0.32, "standard_deviation": 0.67, "sites": 3}, "above_valence_edge_in_r2scan_ev": {"mean": -0.45, "standard_deviation": 0.54, "sites": 6}, "notes_on_hse06": ["At 2 of the 6 sites it lies below the valence edge, so charge +2 is at best metastable.", "At 2 of the 6 sites a carrier lies mainly on the film's atoms beyond the defect's first neighbours at charge +2 and +1, in a trap that the film has anyway or that the defect made.", "At 1 of the 6 sites a carrier lies mainly on the film's atoms beyond the defect's first neighbours at charge +2, in a trap that the film has anyway or that the defect made."]}, {"charges": "+1/0", "above_valence_edge_in_hse06_ev": {"mean": 1.52, "standard_deviation": 0.95, "sites": 6}, "below_conduction_edge_in_hse06_ev": {"mean": 2.69, "standard_deviation": 0.86, "sites": 6}, "above_valence_edge_by_site_in_hse06_ev": [2.65, 1.48, 0.54, 2.29, 1.92, 0.27], "above_valence_edge_where_all_carriers_are_on_or_beside_the_defect_in_hse06_ev": {"mean": 2.08, "standard_deviation": 0.5, "sites": 4}, "above_valence_edge_in_r2scan_ev": {"mean": 0.81, "standard_deviation": 0.79, "sites": 6}, "notes_on_hse06": ["At 2 of the 6 sites a carrier lies mainly on the film's atoms beyond the defect's first neighbours at charge +1, in a trap that the film has anyway or that the defect made."]}, {"charges": "0/−1", "above_valence_edge_in_hse06_ev": {"mean": 1.69, "standard_deviation": 0.47, "sites": 6}, "below_conduction_edge_in_hse06_ev": {"mean": 2.51, "standard_deviation": 0.33, "sites": 6}, "above_valence_edge_by_site_in_hse06_ev": [1.97, 2.28, 1.44, 2.04, 1.13, 1.3], "above_valence_edge_in_r2scan_ev": {"mean": 1.13, "standard_deviation": 0.4, "sites": 6}}, {"charges": "+1/−1", "above_valence_edge_in_hse06_ev": {"mean": 1.61, "standard_deviation": 0.62, "sites": 6}, "below_conduction_edge_in_hse06_ev": {"mean": 2.6, "standard_deviation": 0.5, "sites": 6}, "above_valence_edge_by_site_in_hse06_ev": [2.31, 1.88, 0.99, 2.17, 1.52, 0.79], "above_valence_edge_where_all_carriers_are_on_or_beside_the_defect_in_hse06_ev": {"mean": 1.97, "standard_deviation": 0.35, "sites": 4}, "above_valence_edge_in_r2scan_ev": {"mean": 0.97, "standard_deviation": 0.54, "sites": 6}, "notes_on_hse06": ["At 2 of the 6 sites a carrier lies mainly on the film's atoms beyond the defect's first neighbours at charge +1, in a trap that the film has anyway or that the defect made."]}], "vertical_levels": [{"from_charge": "+2", "to_charge": "+1", "above_valence_edge_in_hse06_ev": {"mean": 1.52, "standard_deviation": 0.48, "sites": 3}, "below_conduction_edge_in_hse06_ev": {"mean": 2.83, "standard_deviation": 0.64, "sites": 3}, "above_valence_edge_by_site_in_hse06_ev": [1.56, 1.02, null, 1.97, null, null], "notes_on_hse06": ["At 3 of the 6 sites there is no value, as a carrier lay away from the defect, the orbital nearest the gap wasn't the defect's, the changed state wasn't found on it, or a calculation failed. Any mean leaves such sites out."]}, {"from_charge": "+1", "to_charge": "+2", "above_valence_edge_in_hse06_ev": {"mean": -0.4, "standard_deviation": 0.34, "sites": 2}, "below_conduction_edge_in_hse06_ev": {"mean": 4.69, "standard_deviation": 0.56, "sites": 2}, "above_valence_edge_by_site_in_hse06_ev": [-0.65, null, null, -0.16, null, null], "notes_on_hse06": ["At 2 of the 6 sites it lies within the valence band.", "At 4 of the 6 sites there is no value, as a carrier lay away from the defect, the orbital nearest the gap wasn't the defect's, the changed state wasn't found on it, or a calculation failed. Any mean leaves such sites out."]}, {"from_charge": "+1", "to_charge": "0", "above_valence_edge_in_hse06_ev": {"mean": 2.38, "sites": 1}, "below_conduction_edge_in_hse06_ev": {"mean": 2.1, "sites": 1}, "above_valence_edge_by_site_in_hse06_ev": [null, 2.38, null, null, null, null], "notes_on_hse06": ["At 5 of the 6 sites there is no value, as a carrier lay away from the defect, the orbital nearest the gap wasn't the defect's, the changed state wasn't found on it, or a calculation failed. Any mean leaves such sites out."]}, {"from_charge": "0", "to_charge": "+1", "above_valence_edge_in_hse06_ev": {"mean": 0.2, "standard_deviation": 0.59, "sites": 2}, "below_conduction_edge_in_hse06_ev": {"mean": 4.11, "standard_deviation": 0.35, "sites": 2}, "above_valence_edge_by_site_in_hse06_ev": [null, 0.61, null, -0.22, null, null], "notes_on_hse06": ["At 4 of the 6 sites there is no value, as a carrier lay away from the defect, the orbital nearest the gap wasn't the defect's, the changed state wasn't found on it, or a calculation failed. Any mean leaves such sites out.", "At 1 of the 6 sites it lies within the valence band."]}, {"from_charge": "0", "to_charge": "−1", "above_valence_edge_in_hse06_ev": {"mean": 2.74, "standard_deviation": 0.51, "sites": 6}, "below_conduction_edge_in_hse06_ev": {"mean": 1.47, "standard_deviation": 0.38, "sites": 6}, "above_valence_edge_by_site_in_hse06_ev": [2.88, 3.49, 2.26, 3.1, 2.5, 2.19]}, {"from_charge": "−1", "to_charge": "0", "above_valence_edge_in_hse06_ev": {"mean": 0.82, "standard_deviation": 0.28, "sites": 5}, "below_conduction_edge_in_hse06_ev": {"mean": 3.41, "standard_deviation": 0.22, "sites": 5}, "above_valence_edge_by_site_in_hse06_ev": [1.1, 0.83, 0.65, 1.07, null, 0.45], "notes_on_hse06": ["At 1 of the 6 sites there is no value, as a carrier lay away from the defect, the orbital nearest the gap wasn't the defect's, the changed state wasn't found on it, or a calculation failed. Any mean leaves such sites out."]}], "u_by_charge_in_hse06_ev": {"+1": {"mean": 1.81, "standard_deviation": 0.45, "sites": 3}, "0": {"mean": -0.22, "standard_deviation": 0.73, "sites": 4}}, "states_in_hse06": [{"charge": "+2", "sites_by_where_its_carriers_lie": {"on or beside the defect": 3, "some trapped elsewhere in the film": 3}, "sites_where_it_is_the_lowest_of_the_charges_tried_somewhere_in_the_gap": 4, "sites_by_unpaired_electrons": {"1": 6}, "sites_by_element_with_most_spin": {"C": 3, "N": 3}, "sites_with_a_new_bond_between_anions": {"C–N": 4, "N–N": 1}, "the_guests_spin_and_bonds_are_of": "the 3 of these sites with no carrier elsewhere", "spin_on_the_added_C_where_the_state_has_unpaired_electrons": {"mean": 0.41, "standard_deviation": 0.24, "sites": 3}, "bonds_of_the_added_C": {"Si": {"mean_number": 2.7, "mean_length_angstrom": 1.92}, "N": {"mean_number": 1.0, "mean_length_angstrom": 1.41}}, "formation_energy_in_r2scan_ev": {"mean": 3.29, "standard_deviation": 1.36, "sites": 6}}, {"charge": "+1", "sites_by_where_its_carriers_lie": {"on or beside the defect": 4, "some trapped elsewhere in the film": 2}, "sites_where_it_is_the_lowest_of_the_charges_tried_somewhere_in_the_gap": 6, "sites_by_unpaired_electrons": {"0": 4, "2": 2}, "sites_by_element_with_most_spin": {"N": 2}, "sites_with_a_new_bond_between_anions": {"C–N": 4}, "the_guests_spin_and_bonds_are_of": "the 4 of these sites with no carrier elsewhere", "bonds_of_the_added_C": {"Si": {"mean_number": 2.5, "mean_length_angstrom": 1.86}, "N": {"mean_number": 1.0, "mean_length_angstrom": 1.46}}, "formation_energy_in_r2scan_ev": {"mean": 2.84, "standard_deviation": 0.95, "sites": 6}}, {"charge": "0", "sites_by_where_its_carriers_lie": {"on or beside the defect": 6}, "sites_where_it_is_the_lowest_of_the_charges_tried_somewhere_in_the_gap": 3, "sites_by_unpaired_electrons": {"1": 6}, "sites_by_element_with_most_spin": {"C": 6}, "sites_with_a_new_bond_between_anions": {"C–N": 1}, "spin_on_the_added_C_where_the_state_has_unpaired_electrons": {"mean": 0.69, "standard_deviation": 0.07, "sites": 6}, "bonds_of_the_added_C": {"Si": {"mean_number": 2.8, "mean_length_angstrom": 1.8}, "N": {"mean_number": 0.2, "mean_length_angstrom": 1.4}}, "formation_energy_in_r2scan_ev": {"mean": 3.65, "standard_deviation": 0.28, "sites": 6}}, {"charge": "−1", "sites_where_it_is_the_lowest_of_the_charges_tried_somewhere_in_the_gap": 6, "sites_by_unpaired_electrons": {"0": 6}, "sites_with_a_new_bond_between_anions": {"C–N": 1}, "bonds_of_the_added_C": {"Si": {"mean_number": 3.0, "mean_length_angstrom": 1.76}, "N": {"mean_number": 0.2, "mean_length_angstrom": 1.53}}, "formation_energy_in_r2scan_ev": {"mean": 4.78, "standard_deviation": 0.49, "sites": 6}}], "film": {"cells": 6, "atoms_in_a_cell": {"N": 64, "Si": 48}, "atoms_of_all_its_cells_by_number_of_bonds_in_r2scan": {"N": {"2": 9, "3": 355, "4": 20}, "Si": {"4": 277, "5": 11}}, "density_in_r2scan_rvv10_g_per_cm3": 3.07, "static_dielectric_constant_in_r2scan": 8.51, "electronic_dielectric_constant_in_r2scan": 4.21, "gap_in_hse06_ev": 4.21, "gap_in_r2scan_ev": 3.29, "cells_found_to_trap_one_hole_stably_with_nothing_added_in_hse06": "6 of 6", "level_of_that_hole_above_valence_edge_in_hse06_ev": {"mean": 0.37, "standard_deviation": 0.08, "sites": 6}, "cells_found_to_trap_one_electron_stably_with_nothing_added_in_hse06": "6 of 6", "level_of_that_electron_above_valence_edge_in_hse06_ev": {"mean": 3.05, "standard_deviation": 0.23, "sites": 6}}, "notes_on_the_results": {"warnings": ["In Si₃N₄, in both HSE06 and r²SCAN, a longer search lowered a few sites of defects in place of N by 2 eV or more, as the network rebonded about them, so these formation energies are the least settled."]}, "run_times": ["a batch of r²SCAN relaxations in our DFT code, 102 runs (112 atoms): 10 to 433 s each on 16 vCPUs (AMD EPYC).", "a batch of HSE06 relaxations in our DFT code, 37 runs (2 to 112 atoms): 13 to 276 s each on 16 vCPUs (AMD EPYC).", "a batch of HSE06 single points in our DFT code, 6 runs (112 atoms): 23 to 216 s each on 16 vCPUs (AMD EPYC).", "a further HSE06 relaxation in our DFT code, 2 runs (112 atoms): 82 to 99 s each on 16 vCPUs (Intel Xeon).", "a further r²SCAN relaxation in our DFT code (112 atoms): 24 s on 16 vCPUs (Intel Xeon)."]}